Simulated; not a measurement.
{"formula": "RbK3Ag2Sb2", "space_group": "Pm", "property": "Bader charges", "method": {"name": "r²SCAN+rVV10, with Bader's analysis of the density", "program": "our DFT code", "known_error": "In our tests on over 100 crystals, our DFT code's and VASP's mean charges of an element differed by 0.01 e in the median, and by about 0.3 e at most, in perchlorates, where our DFT code's match a calculation with all the electrons."}, "notes": ["A Bader charge is not an oxidation state: in a salt it's usually smaller, and in an alloy it also counts how the atoms share the space.", "Our own script averages the atoms' charges, and gives any maximum of the density on a bond between two like atoms of a non-metal or metalloid to those atoms.", "The values leave out spin–orbit coupling.", "The remaining notes are on the crystal's structure and ground state.", "The gap in r²SCAN+rVV10 is typically 20 to 30% too narrow, by our tests."], "structure": {"cell": {"a": 6.56, "b": 6.246, "c": 6.87, "beta": 103.38}, "sites": [["Rb", "1a", 0, 0, 0], ["K", "1a", 0.3507, 0, 0.6641], ["K", "1b", 0.0692, 0.5, 0.3552], ["K", "1b", 0.7209, 0.5, 0.6909], ["Ag", "2c", 0.5384, 0.2504, 0.1785], ["Sb", "1a", 0.7931, 0, 0.4493], ["Sb", "1b", 0.2802, 0.5, 0.9099]], "relaxed_in": "r²SCAN+rVV10", "starting_structure": "a calculated one from the Open Quantum Materials Database"}, "values": {"mean_charges_e": {"Rb": 0.71, "K": 0.75, "Ag": -0.34, "Sb": -1.14}, "mean_basin_volumes_Å3": {"Rb": 30.4, "K": 24.4, "Ag": 34.0, "Sb": 51.1}}, "ground_state": {"method": "r²SCAN+rVV10", "program": "our DFT code", "energy_above_hull_meV_per_atom": 3, "magnetic_order": "none"}, "run_times": {"this_property": ["Our DFT code, r²SCAN+rVV10 single point with Bader charges (8 atoms, 150 k-points): 53 s on 4 vCPUs (Intel Xeon)."]}}